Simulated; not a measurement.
{"formula": "SrLaAu2", "space_group": "Fm-3m", "property": "plasma frequency and Fermi velocity", "method": {"name": "r²SCAN", "program": "The DFT code and BoltzTraP2 26.3.1", "known_error": "In our tests on 28 metals, its plasma frequencies missed the measured ones by 13% in the median and were mostly too high, most of all in the magnets Fe and FeSn, at 1.7 and 2.6 times the measured."}, "notes": ["BoltzTraP2 interpolated the bands from 165 irreducible k-points. The sums over the Fermi surface are at 300 K, without spin–orbit coupling. The plasma frequency is Drude's, unscreened. All electrons are taken to have one mean free path λ, which isn't calculated. Correlations that make electrons heavier are left out."], "values": {"plasma_frequency_eV": 4.86, "rms_fermi_velocity_1e5_m_per_s": 5.68, "resistivity_times_mean_free_path_1e-16_ohm_m2": 12.4}, "structure": {"cell": {"a": 7.551}, "sites": [["Sr", "4a", 0, 0, 0], ["La", "4b", 0.5, 0.5, 0.5], ["Au", "8c", 0.25, 0.25, 0.25]], "relaxed_in": "r²SCAN", "starting_structure": "a calculated one from the Alexandria database"}, "ground_state": {"method": "r²SCAN", "program": "dft", "energy_above_hull_meV_per_atom": 51, "magnetic_order": "none"}, "notes_on_the_results": {"notes": ["On their own k-mesh, these sums have 0.76 states per eV and atom at the Fermi level.", "The remaining notes are on the crystal's structure and ground state.", "Another structure of this formula, one from Alexandria in space group Amm2, lies 28 meV per atom below the crystal."]}, "run_times": {"this_property": ["r²SCAN single point with band energies, 5 runs (4 atoms, 432 k-points): from 11 s (bands at 72 k-points) to 34 s (bands at 320 k-points) on 4 vCPUs (Intel Xeon), summing to 1.7 min.", "BoltzTraP2, band interpolation and Boltzmann transport, 3 runs (4 atoms, 3 bands): from 5 s (165 irreducible k-points) to 7 s (35 irreducible k-points) on 4 vCPUs (AMD EPYC), summing to 18 s.", "Together these used 8.1 vCPU-minutes."]}}